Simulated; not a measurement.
{"formula": "VRh", "space_group": "Cmmm", "property": "surface energy and work function", "of": {"face": "(0 1 0)", "termination": "Rh, with 2 V at 1.45 Å beneath it as cut"}, "method": {"name": "r²SCAN on a slab", "program": "dft", "known_error": "In our r²SCAN tests on four faces of Fe and Ni, work functions were 0.25 to 1.0 eV too low, and Fe's mean surface energy matched measurement; other magnets' are untested."}, "notes": ["The slab was started in the crystal's magnetic order, and no other was tried at the face.", "The surface stress is rough: in our test on one face of a metal, it went from 0.8 to 1.9 N/m with the mesh and the thickness.", "The moments are sizes, for each element's outermost atoms, however deep those lie. Each is within a sphere whose radius is about 0.4 of its atom's shortest bond, so a change in that bond at the face changes the value by that alone.", "The cut breaks 49.9 V–Rh (2.64 Å) and 12.5 Rh–Rh (2.91 Å) bonds per nm², for the two new faces together.", "The slab is bare and stoichiometric. A learned potential (PET-OMat) chose its cut and starting positions, from which r²SCAN relaxed it. A reconstruction may have been missed, and no other thickness was tried."], "caution": "Some of these results are doubtful; see the notes after them.", "structure": {"cell": {"a": 5.744, "b": 6.7, "c": 2.793}, "sites": [["V", "4g", 0.2054, 0, 0], ["Rh", "4j", 0, 0.2836, 0.5]], "relaxed_in": "r²SCAN", "starting_structure": "a calculated one from the Materials Project", "slab": {"atoms": 16, "thickness_A": 13.4, "surface_cell": {"a": 2.79, "b": 5.74, "gamma": 90.0}}}, "values": {"surface_energy_J_per_m2": 2.9, "work_function_eV": 4.44, "tensile_surface_stress_averaged_over_directions_N_per_m": 1.4, "outer_atoms_move_out_from_slab_middle_A": {"Rh": -0.15}, "moment_within_spheres_of_topmost_atoms_μB": {"V": 1.17}, "their_moment_within_spheres_in_the_crystal_μB": {"V": 0.52}}, "ground_state": {"method": "r²SCAN", "program": "dft", "energy_above_hull_meV_per_atom": 0, "magnetic_order": "antiferromagnetic", "kind_of_order_is_decided_in_this_method": false}, "notes_on_the_results": {"notes": ["Another cut of this face, which the learned potential puts about as low or lower, wasn't calculated to the end or failed a check.", "The remaining notes are on the crystal's structure and ground state.", "The magnetic order is undecided, since the lowest states are too close to rank with confidence. DFT often gives a metal weak moments that the real one lacks, so this one's may not be real."]}, "run_times": {"this_property": ["The learned potential PET-OMat, first guess at the structure, which DFT may not use (4 atoms): 12 s on 4 vCPUs (Intel Xeon).", "The learned potential PET-OMat, screening and relaxations of candidate slabs, 3 runs (at most 96 atoms): from 29 s (1 face) to 85 s (12 faces) on 16 vCPUs, summing to 2.4 min.", "r²SCAN relaxation in a fixed cell, 6 runs (spin-polarised, cell with vacuum): from 91 s (12 atoms, 117 k-points, 4 steps) to 61 min (32 atoms, 52 k-points, 10 steps) on 16 vCPUs (AMD EPYC), summing to 81 min.", "r²SCAN single point, 11 runs (spin-polarised): from 70 s (4 atoms, 4,140 k-points) to 8.3 min (32 atoms, 100 k-points, cell with vacuum) on 16 vCPUs, summing to 38 min.", "Together these used 32 vCPU-hours.", "These runs were for 6 cuts of its faces together."]}}